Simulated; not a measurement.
{"property": "adsorption energy", "adsorbate": "AlMe2(OiPr)", "adsorbate_name": "isopropoxodimethylaluminium", "adsorbate_formula": "C5H13AlO", "surface": "bare hexagonal La₂O₃(0001)", "series": ["Adsorption of compounds of Al on bare hexagonal La₂O₃(0001), changing the ligands", "Adsorption of AlMe2(OiPr) on bare oxides, changing the oxide"], "definition": "The energy of the slab with one adsorbate, less those of the relaxed clean slab and the free adsorbate, so that a negative one means binding. It has no zero-point, thermal or spin–orbit term.", "method": "Plane-wave PAW DFT, with a dipole correction and Gaussian smearing of 0.01 eV, extrapolated to none. r²SCAN+rVV10 relaxed the slabs at a cutoff of 570 eV with the Γ point. rev-vdW-DF2, RPBE-D3, HSE06-D3 and ωB97M-V are self-consistent single points on those structures, at 510 eV (570 for ωB97M-V). D3 is the dftd3 library's, with zero damping for RPBE and Becke–Johnson damping for HSE06. The free adsorbate is in a box, at Γ, relaxed from a conformer that the learned potential OrbMol chose. The DFT code's cutoffs are the middle of a smooth edge, and its single points have its search for lower electronic states. The slab's runs have no spin, and that with the adsorbate was tested for a magnetic state.", "slab": "The slab was cut from the bulk crystal, with 2 layers of five planes, of which the lowest is held. Its back is bare and relaxed. Its cell has 54 O and 36 La, and one adsorbate on one side, which is 0.83 per nm².", "search": "The learned potential PET-MAD with D3 and another learned potential proposed poses from 240 starts and 48 further moves. DFT took a few steps in 10 trials, and went on to relax 4. The search was for the whole molecule, and didn't look for its reactions, whose products may lie much lower. Starts were put in contact, so a barrier may lie between the gas and a structure here.", "known_errors": "Against 25 measured energies of small molecules on bare MgO, TiO₂ and ZnO, r²SCAN+rVV10 passed our check. It missed them by 0.12 eV on average (20% of their mean), always binding too strongly, and changes between like cases by 0.08 eV (23%). The other methods' errors in the energies were 9% in rev-vdW-DF2, 17% in RPBE-D3, 24% in HSE06-D3 and 19% in ωB97M-V. None of those adsorbates had Al, so this case counts as unchecked. In 76 adsorptions of molecules on silicon and, less often, its oxide and nitride, mostly weak ones, the mean differences from our values corrected to CCSD(T) were 8% (0.05 eV) for r²SCAN+rVV10, 10% for rev-vdW-DF2, 12% for ωB97M-V, 15% for RPBE-D3 and 17% for HSE06-D3. In 70 random cases, two searches that were at least as thorough as this one differed by over 0.05 eV in five (by up to 1.2 eV, or about 50%), and in a sixth only one of them found a minimum with the molecule whole. So a lower structure is missed in a few per cent or more. In 25 cases, 1.3 to 2 times the area moved the energy by 0.02 eV on average (1%), and 0.19 at most. In 27 cases on nine crystalline faces, a slab half as thick again moved it by 0.01 eV on average (1%) and 0.08 at most, but on rutile TiO₂(110) the thickness moved it by up to 0.3 eV (12%).", "notes": ["The energies count from a single molecule, but its vapour can be largely dimers or larger clusters, from which it would bind less strongly."], "adsorption_energy_eV": {"r²SCAN+rVV10": -3.11, "rev-vdW-DF2": -2.67, "RPBE-D3": -2.53, "HSE06-D3": -3.45, "ωB97M-V": -3.16}, "agreement": "The 5 functionals agree on the sign. They span 0.92 eV, or 30% of r²SCAN+rVV10's value.", "log10_of_the_desorption_rate_per_s": {"about": "Only an estimate, which takes the binding energy for the barrier. Its prefactor of 1e16 per second is assumed, and could be off by two or three powers of ten. Each 0.1 eV of error in the energy is about another, and r²SCAN+rVV10 mostly binds too strongly, so the true rate is probably higher, and may lie outside the range. A reaction may come first.", "150 °C": {"r²SCAN+rVV10": -21, "range_over_the_functionals": [-25, -14]}, "300 °C": {"r²SCAN+rVV10": -11, "range_over_the_functionals": [-14, -6]}}, "in_r²SCAN+rVV10": {"geometry": {"about": "A bond here is a distance within 0.4 Å of the sum of two covalent radii, or 0.3 Å with H.", "binding": "Its O is bonded to 1 La of the surface; its Al is bonded to 1 O of the surface; 2 of its C are each bonded to 1 La of the surface.", "bonds_to_the_surface": {"adsorbate O (which had bonds to 1 C and 1 Al) to surface La (which had bonds to 6 O)": {"ang": [2.54], "bond_index_ICOBI": [0.37]}, "adsorbate Al (which had bonds to 2 C and 1 O) to surface O (which had bonds to 3 La)": {"ang": [1.79], "bond_index_ICOBI": [0.55]}, "adsorbate C (which had bonds to 1 Al and 3 H) to surface La (which had bonds to 6 O)": {"ang": [3.16, 3.22], "bond_index_ICOBI": [0.09, 0.08]}}, "height_of_its_lowest_Al_over_the_outermost_O_ang": 1.92, "its_most_changed_bonds_free_and_adsorbed_ang": {"Al–O": [[1.698, 1.79]], "Al–C": [[1.94, 1.984], [1.949, 1.989]]}, "largest_move_in_the_slab_but_for_H_ang": {"O": 0.14}, "shortest_distance_to_its_periodic_images_ang": 5.2}, "parts_of_the_energy_eV": {"straining_the_slab": 0.3, "straining_the_adsorbate": 0.72, "between_its_periodic_images_without_the_slab": 0.0, "joining_the_two_in_those_shapes": -4.13}, "rVV10's_term_within_the_whole_eV": -0.55, "bader_charges_e": {"net_on_the_adsorbate's_atoms": 0.02, "at_its_closest_bonds_before_and_after": {"adsorbate O (which had bonds to 1 C and 1 Al)": [-1.43, -1.4], "adsorbate Al (which had bonds to 2 C and 1 O)": [2.4, 2.47], "surface O (which had bonds to 3 La)": [-1.38, -1.54], "adsorbate C (which had bonds to 1 Al and 3 H)": [-0.75, -0.75]}}, "dipole_of_the_free_adsorbate_debye": 0.88, "shift_of_the_vacuum_level_on_adsorption_eV": 0.16, "structure": {"about": "In Å, from the slab's nearest atom, with z along the outward normal.", "cell_ang": [[11.786, 0.0, 0.0], [-5.893, 10.207, 0.0], [0.0, 0.0, 34.0]], "adsorbate": ["Al 0.09 -0.02 1.79", "C -1.42 -1.10 2.47", "H -1.37 -1.17 3.56", "H -1.46 -2.14 2.11", "H -2.41 -0.65 2.27", "C 0.13 1.87 2.43", "H -0.79 2.43 2.20", "H 0.98 2.47 2.09", "H 0.20 1.87 3.52", "C 3.35 0.15 3.27", "C 2.50 -1.08 2.98", "C 3.34 -2.32 2.75", "O 1.68 -0.84 1.84", "H 3.98 -0.01 4.15", "H 2.73 1.03 3.44", "H 4.00 0.33 2.41", "H 1.84 -1.27 3.85", "H 2.72 -3.17 2.50", "H 4.04 -2.14 1.92", "H 3.94 -2.55 3.64"], "nearest_atoms_of_the_slab": ["O 0.00 0.00 0.00", "La 2.09 -1.19 -0.63", "O 2.06 3.39 -0.14", "O 4.06 -0.02 -0.21", "O -1.91 -3.48 -0.13", "O -1.91 3.39 -0.14", "O 2.03 -3.48 -0.22", "O -3.88 -0.04 -0.13", "La 0.07 2.32 -0.70", "La -1.96 -1.23 -0.70", "O 5.97 -3.44 -0.12", "La 5.98 -1.18 -0.75", "La 4.01 -4.57 -0.74", "La 4.01 2.25 -0.73"]}}, "orbital_levels_from_the_vacuum_eV": {"about": "A thin slab's edges differ from a thick crystal's, and may be those of either face. An empty level within 1.2 eV of the vacuum is left out.", "r²SCAN+rVV10": {"clean_slab_over_the_whole_zone": {"highest_filled": -5.74, "lowest_empty": -1.34}, "free_adsorbate": {"highest_filled": -6.43}, "clean_slab_on_the_mesh": {"highest_filled": -5.81, "lowest_empty": -1.34}, "with_the_adsorbate_on_the_mesh": {"highest_filled": -5.89, "lowest_empty": -1.51, "shares_of_those_on_the_adsorbate": [0.76, 0.0]}}, "HSE06": {"clean_slab_over_the_whole_zone": {"highest_filled": -6.36}, "free_adsorbate": {"highest_filled": -7.13}, "clean_slab_on_the_mesh": {"highest_filled": -6.44}, "with_the_adsorbate_on_the_mesh": {"highest_filled": -6.51, "lowest_empty": -1.2, "shares_of_those_on_the_adsorbate": [0.81, 0.02]}}}, "runs_below": "They are those on the slab with its adsorbate, and any that ran out of memory. The references' had like inputs, and are left out with their warnings. The first steps were stopped after six on purpose, which the DFT code can call a failure.", "run_times": ["run in the DFT code that needed more memory, 4 runs: 39 to 825 s each on 8 vCPUs (AMD EPYC).", "relaxations with a learned potential, and not DFT (110 atoms): 27 s on one shared H100.", "search for poses with the learned potential PET-MAD-S 1.6.0 and D3 (110 atoms): 1,135 s on 16 vCPUs (AMD EPYC).", "r²SCAN+rVV10 first steps from several poses in the DFT code, 3 runs (110 atoms): 233 to 735 s each on 8 vCPUs (AMD EPYC, Intel Xeon).", "r²SCAN+rVV10 relaxation, 4 runs (110 atoms): 91 to 520 s each on 8 vCPUs (Intel Xeon).", "r²SCAN+rVV10 single point, 2 runs (110 atoms): 82 to 139 s each on 16 vCPUs (AMD EPYC).", "rev-vdW-DF2 and RPBE single points (110 atoms): 70 s on 8 vCPUs (AMD EPYC).", "HSE06 single point (110 atoms): 693 s on 8 vCPUs (Intel Xeon).", "ωB97M-V single point (110 atoms): 692 s on 16 vCPUs (AMD EPYC)."]}